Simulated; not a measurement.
{"series": "Single impacts of Ar at 50 eV on Ge(100), along the normal, aimed at point 1 of an evenly scattered sequence", "what_changes": "the surface's ending or coverage, and with it the atoms at the aim", "about": "These values are gathered from the members' own records, and the series may have further members that aren't given here. A pair of members is compared in the methods that have both. The methods disagree on it if two put it in opposite orders, each by more than any stated margin, and it's otherwise too close to tell if one is within that margin. Signs are counted likewise. A percentage is null where the mean size is within the margin. Agreement between methods doesn't show that they're right.", "quantities": [{"quantity": "the share of its energy that the projectile takes away, in %", "methods_and_checks": ["Each value is from one trajectory of a neutral atom into a slab at rest, by Born–Oppenheimer dynamics in VASP in the functional that is named. It hasn't been checked against measurements. The periodic cells are small, which can change what leaves and the damage. Such cells were tested against much larger ones with Ar, on a learned potential. Where either cell lost an atom off its top, both lost as many in about 70%. The counts of broken bonds differed by 28% of their mean. Bonds are judged by distance."], "members": [{"member": "Ge(100)-(2×1), with one Cl on each dimer atom", "note": "In r²SCAN: The Ar is reflected, and keeps 4.88 eV (9.8% of its energy). Nothing else leaves within 301 fs. Loose when it was stopped, with its fate open: GeCl₂ (2.7 Å above the host's top, going up with 0.2 eV along the normal) and Cl (6.7 Å above the host's top, going up with 1.2 eV along the normal). The computing time ran out before the impact was over, so the slab wasn't relaxed. The run in r²SCAN was stopped early, at 301 fs. Its own record lists a doubt.", "r²SCAN": 9.8}, {"member": "bare Ge(100), with buckled dimers (p(2×2))", "note": "In r²SCAN: The Ar is reflected, and keeps 0.94 eV (1.9% of its energy). Nothing else leaves within 562 fs. Once relaxed, atoms of the slab that have moved by over 1 Å: 19 Ge (the deepest began 4.4 Å beneath the host's top), of which 6 took a like atom's place. The furthest move is 4.69 Å. Bonds between its remaining atoms that are broken: 27 Ge–Ge. New ones: 36 Ge–Ge (2.45 to 2.99 Å). Its own record lists a doubt.", "r²SCAN": 1.9}]}, {"quantity": "the projectile's greatest depth beneath the top layer of Ge atoms, in Å", "methods_and_checks": ["Each value is from one trajectory of a neutral atom into a slab at rest, by Born–Oppenheimer dynamics in VASP in the functional that is named. It hasn't been checked against measurements. That layer's height is the one above which the slab at rest has about one such atom per 30 Å²."], "members": [{"member": "Ge(100)-(2×1), with one Cl on each dimer atom", "note": "Its highest Ge, which is bonded to 3 Ge and 1 Cl, lies 0.0 Å above that layer, and its highest atom of any kind 2.0 Å. The run in r²SCAN was stopped early, at 301 fs. Its own record lists a doubt.", "r²SCAN": 0.02}, {"member": "bare Ge(100), with buckled dimers (p(2×2))", "note": "Its highest Ge, which is bonded to 3 Ge, lies 0.8 Å above that layer, and its highest atom of any kind 0.8 Å. Its own record lists a doubt."}]}, {"quantity": "the greatest kinetic energy of any of the slab's atoms, in eV", "methods_and_checks": ["Each value is from one trajectory of a neutral atom into a slab at rest, by Born–Oppenheimer dynamics in VASP in the functional that is named. It hasn't been checked against measurements."], "members": [{"member": "Ge(100)-(2×1), with one Cl on each dimer atom", "note": "The run in r²SCAN was stopped early, at 301 fs. Its own record lists a doubt.", "r²SCAN": 22.83}, {"member": "bare Ge(100), with buckled dimers (p(2×2))", "note": "Its own record lists a doubt.", "r²SCAN": 12.53}]}, {"quantity": "the potential energy at the step with the greatest force on the projectile, in eV", "methods_and_checks": ["Single points in VASP on structures from one r²SCAN trajectory for each member, counted from the slab at rest and the projectile far away. All the methods share those structures, and what an impact leaves is partly chance, so their agreement doesn't make a jump between members a trend. No such energy has been checked against a measurement."], "members": [{"member": "Ge(100)-(2×1), with one Cl on each dimer atom", "note": "The run in r²SCAN was stopped early, at 301 fs. Its own record lists a doubt.", "r²SCAN": 17.67, "r²SCAN+rVV10": 17.51, "PBEsol": 16.6, "RPBE": 17.74}, {"member": "bare Ge(100), with buckled dimers (p(2×2))", "note": "Its own record lists a doubt.", "r²SCAN": 18.8, "r²SCAN+rVV10": 18.59, "PBEsol": 17.77, "RPBE": 19.29}], "agreement": {"margin": 0.2, "all methods": {"on_each_member's_sign": {"agree": 2, "disagree": 0}, "on_each_pair's_order": {"agree": 1, "disagree": 0}}, "r²SCAN+rVV10 against r²SCAN": {"on_each_member's_sign": {"agree": 2, "disagree": 0}, "on_each_pair's_order": {"agree": 1, "disagree": 0}, "mean_difference": -0.185, "mean_absolute_difference_as_percent_of_the_mean_size": 1.0, "mean_absolute_difference_in_changes_between_members_as_percent_of_their_mean_size": 4.4}, "PBEsol against r²SCAN": {"on_each_member's_sign": {"agree": 2, "disagree": 0}, "on_each_pair's_order": {"agree": 1, "disagree": 0}, "mean_difference": -1.05, "mean_absolute_difference_as_percent_of_the_mean_size": 5.8, "mean_absolute_difference_in_changes_between_members_as_percent_of_their_mean_size": 3.5}, "RPBE against r²SCAN": {"on_each_member's_sign": {"agree": 2, "disagree": 0}, "on_each_pair's_order": {"agree": 1, "disagree": 0}, "mean_difference": 0.28, "mean_absolute_difference_as_percent_of_the_mean_size": 1.5, "mean_absolute_difference_in_changes_between_members_as_percent_of_their_mean_size": 37.2}}}]}